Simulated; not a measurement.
{"formula": "TaNbC", "space_group": "Pnma", "property": "electric field gradients and quadrupole couplings", "method": {"name": "r²SCAN", "program": "dft", "known_error": "In our tests on 74 crystals, 83 quadrupole couplings of various elements lay typically 10% from the measured ones, and within 25% four times in five, though small ones can be far off."}, "notes": ["The gradients are for atoms at rest. Vzz is the tensor's principal value of largest size. A coupling is the size of eQVzz/h, for the isotope's tabulated quadrupole moment Q (Stone, IAEA, INDC(NDS)-0833, 2021).", "Spin–orbit coupling is left out, which can move the gradients at and beside Ta. In our tests it moved some heavy elements' by next to nothing, and Bi's in Bi₂Se₃ by over half."], "caution": "Some of these results are doubtful; see the notes after them.", "structure": {"cell": {"a": 10.947, "b": 3.084, "c": 4.956}, "sites": [["Ta", "4c", 0.2038, 0.25, 0.2351], ["Nb", "4c", 0.0462, 0.25, 0.7466], ["C", "4c", 0.3752, 0.25, 0.9884]], "relaxed_in": "r²SCAN", "starting_structure": "a calculated one from the Alexandria database"}, "values": {"sites": {"Ta": {"Vzz_1e21_V_per_m2": -18.6, "asymmetry": 0.55, "isotope": "181Ta", "quadrupole_coupling_size_MHz": 1427, "highest_NQR_line_MHz": 296}, "Nb": {"Vzz_1e21_V_per_m2": -3.46, "asymmetry": 0.01, "Vzz_axis": "along c", "isotope": "93Nb", "quadrupole_coupling_size_MHz": 26.7, "highest_NQR_line_MHz": 4.46}, "C": {"Vzz_1e21_V_per_m2": -0.41, "asymmetry": 0.82}}}, "ground_state": {"method": "r²SCAN", "program": "dft", "energy_above_hull_meV_per_atom": 17, "magnetic_order": "none"}, "notes_on_the_results": {"notes": ["Among the atoms of Nb, Vzz lies along 2 different directions.", "By Löwdin's projections, Nb's d orbitals hold 4.08 electrons, and dxy + dx²−y² − (dxz + dyz)/2 − dz² is −0.05, with z along the axis of Vzz. These counts move charge from anions to cations, so they compare only between sites with like neighbours, and to about 0.03 electron. A positive imbalance makes Vzz more positive, but uneven p orbitals, which aren't counted, often outweigh it.", "At Ta and C, a coarser mesh of k-points may change the gradient by up to a quarter, or by 0.04 × 10²¹ V/m² where it is small.", "Where the asymmetry is near 1, Vzz's sign and axis say little.", "The remaining notes are on the crystal's structure and ground state.", "Another structure of this formula, one from Alexandria in space group C2/m, lies 13 meV per atom below the crystal."]}, "run_times": {"this_property": ["r²SCAN single point with electric field gradients, 2 runs (12 atoms): 7 s (576 k-points) and 11 s (1,080 k-points) on 16 vCPUs (AMD EPYC).", "r²SCAN single point (12 atoms, 576 k-points): 10 s on 16 vCPUs (AMD EPYC).", "Together these used 7.5 vCPU-minutes."]}}